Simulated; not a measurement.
{"formula": "Mg2Ni3O8", "space_group": "C2/m", "property": "lattice thermal conductivity", "of": {"temperature_K": 300}, "method": {"name": "the phonons' Boltzmann equation with three-phonon, four-phonon and isotope scattering, and wave-like tunnelling between branches, on forces from r²SCAN+U", "program": "The DFT code, phono3py 4.13 and FourPhonon 1.3, with our own scripts for the force constants", "known_error": "In our test of r²SCAN near 300 K on 44 crystals that are bonded in three dimensions, it lay typically 13% above single crystals' measured values and 50% above polycrystals', and one in ten was off by a factor of 2."}, "notes": ["The crystal is taken as perfectly ordered, and any mixing of its elements on one kind of site, as in a solid solution, would usually lower the conductivity, and greatly if their masses differ widely.", "The conductivity is a mean over directions, for the perfect lattice as it is at 0 K, whether or not that survives to this temperature.", "The force constants were fitted to the forces in 108 randomly displaced supercells, with Born charges found by perturbation theory with r²SCAN+U.", "The strongest bonds set the cubic forces' share, which says little of a loosely held atom.", "The carriers' medians are weighted by the heat that each mode carries, and that of the free path needn't be the product of the other two. These medians follow whichever modes still carry the heat, so more scattering can raise them.", "Branches are counted from the lowest at each wavevector.", "The phonons' mesh has 630 wavevectors, and a listed mode's share of the heat is that of all its equivalent wavevectors together. The modes nearest Γ also stand for the longer waves that the mesh misses, so their shares, and those of the lowest frequencies, depend on the mesh.", "Tunnelling between branches is in the conductivity, and is left out of the shares of the heat and of the medians.", "The grains' walls are taken to scatter every phonon. The values by axis within one grain have the bulk crystal's tunnelling.", "An element's sites are numbered in the order in which the structure lists them.", "Wavevectors q are in the reciprocal axes of the conventional cell.", "The remaining notes are on the crystal's structure and ground state.", "In a compound of low-spin Fe, Co or Ni without moments, the gap in r²SCAN+U can be too wide as well as too narrow."], "caution": "The crystal's structure or ground state is in some doubt; see the notes after the results.", "values": {"conductivity_W_per_m_K": 25, "conductivity_by_axis_W_per_m_K": {"a": 18, "b": 29, "c": 30}, "principal_conductivities_W_per_m_K": [16, 29, 30], "isotopically_pure_conductivity_W_per_m_K": 26, "conductivity_in_100_nm_grains_W_per_m_K": 14, "conductivity_by_axis_within_one_100_nm_grain_W_per_m_K": {"a": 9.2, "b": 17, "c": 17}, "frequency_below_which_heat_is_carried_in_100_nm_grains_cm-1": {"50%": 134, "90%": 282}, "percent_of_heat_by_the_lowest_three_branches_in_100_nm_grains": 71, "lattice_thermal_diffusivity_mm2_per_s": 8.4, "isochoric_heat_capacity_MJ_per_m3_K": 2.96, "heat_carriers": {"median_free_path_nm": 68, "median_speed_km_per_s": 4.6, "median_lifetime_ps": 13, "percent_of_heat_capacity_that_carries_half_the_heat": 1.2}, "frequency_below_which_heat_is_carried_cm-1": {"50%": 99, "90%": 233}, "percent_of_heat_by_frequency_cm-1": {"0 to 50": 10, "50 to 100": 41, "100 to 150": 25, "150 to 200": 11, "200 to 250": 6, "250 to 300": 3, "over 300": 5}, "percent_of_heat_by_branch": {"1": 16, "2": 38, "3": 29, "4": 4, "5": 3, "6": 2, "7 to 39": 9}, "modes_that_carry_the_most_heat": [{"branch": 3, "at": "q = (0, 1/7, 0)", "equivalent_wavevectors": 2, "frequency_cm-1": 71, "speed_km_per_s": 8.1, "lifetime_ps": 55, "percent_of_heat": 3.2}, {"branch": 3, "at": "q = (1/5, 0, 0)", "equivalent_wavevectors": 2, "frequency_cm-1": 54, "speed_km_per_s": 7.5, "lifetime_ps": 67, "percent_of_heat": 2.5}, {"branch": 2, "at": "q = (1/5, 1/7, 0)", "equivalent_wavevectors": 4, "frequency_cm-1": 52, "speed_km_per_s": 4.9, "lifetime_ps": 74, "percent_of_heat": 2.5}, {"branch": 3, "at": "q = (1/5, 1/7, −1/9)", "equivalent_wavevectors": 4, "frequency_cm-1": 96, "speed_km_per_s": 7.7, "lifetime_ps": 30, "percent_of_heat": 2.4}, {"branch": 3, "at": "q = (0, 0, 1/9)", "equivalent_wavevectors": 2, "frequency_cm-1": 62, "speed_km_per_s": 8.0, "lifetime_ps": 42, "percent_of_heat": 2.1}, {"branch": 2, "at": "q = (0, 1/7, 0)", "equivalent_wavevectors": 2, "frequency_cm-1": 41, "speed_km_per_s": 4.8, "lifetime_ps": 95, "percent_of_heat": 2.0}, {"branch": 2, "at": "q = (0, 1/7, 1/9)", "equivalent_wavevectors": 4, "frequency_cm-1": 55, "speed_km_per_s": 4.6, "lifetime_ps": 65, "percent_of_heat": 1.9}, {"branch": 3, "at": "q = (0, 1/7, 1/9)", "equivalent_wavevectors": 4, "frequency_cm-1": 94, "speed_km_per_s": 7.8, "lifetime_ps": 22, "percent_of_heat": 1.9}], "heat_capacity_weighted_anharmonic_linewidth_percent_of_frequency": 0.77, "cubic_forces_at_classical_thermal_displacements_percent_of_harmonic": 13, "four_phonon_percent_of_heat_carrying_phonons_scattering": 5, "tunnelling_percent_of_conductivity": 1}, "structure": {"cell": {"a": 9.949, "b": 5.584, "c": 4.742, "beta": 108.07}, "sites": [["Mg", "4i", 0.2804, 0, 0.8562], ["Ni", "2a", 0, 0, 0], ["Ni", "4h", 0, 0.2544, 0.5], ["O", "4i", 0.103, 0, 0.402], ["O", "4i", 0.3918, 0, 0.564], ["O", "8j", 0.1122, 0.2263, 0.8911]], "relaxed_in": "r²SCAN+U (U = 2.4 eV on Ni)", "starting_structure": "a calculated one from the Alexandria database"}, "ground_state": {"method": "r²SCAN+U", "program": "dft", "energy_above_hull_meV_per_atom": 74, "magnetic_order": "none"}, "notes_on_the_results": {"notes": ["The direction of the lowest principal value lies 5° from the normal to b and c.", "The conductivity would be 5% higher without four-phonon scattering, and 2% lower in the relaxation-time approximation.", "Our own correction for the longest sound waves, which phono3py's mesh samples poorly, gives 13% of the conductivity.", "By the fitted force constants, the lowest optical mode at Γ is 244 cm⁻¹, with 83% of its kinetic energy on Mg and 14% on O; and the lowest mode of the waves that double the cell, at the zone-boundary point q = (1, 0, 0), is 29 cm⁻¹, moving the atoms mostly along c, with 54% of its kinetic energy on Ni (37% on Ni2 and 17% on Ni1) and 39% on O (18% on O3 and 12% on O1). Under 40 cm⁻¹ the fit can be off by tens of cm⁻¹, and can hide a weak instability. But a separate calculation by frozen waves gave 44 cm⁻¹ for the lowest mode of the waves that double the cell. So at least one of the two calculations is off there, and the conductivity may be too.", "A separate calculation of its harmonic spectrum, by frozen waves, found no imaginary mode at its own wavevectors.", "The remaining notes are on the crystal's structure and ground state.", "Learned potentials relaxed some other structures of this formula and put them higher, and DFT didn't calculate them, so one may still be lower."]}, "run_times": {"this_property": ["Drawing of randomly displaced supercells: 1 s on 4 vCPUs (Intel Xeon).", "r²SCAN+U single point, 90 runs: from 7 s (52 atoms, 12 k-points) to 33 s (65 atoms, 3×3×3 k-mesh) on 16 vCPUs, summing to 23 min.", "r²SCAN+U single point, 22 runs (39 atoms): from 22 s (16 k-points) to 32 s (18 k-points) on 4 vCPUs (AMD EPYC), summing to 11 min.", "r²SCAN+U DFPT permittivity and Born charges with their ground state (13 atoms, 189 k-points, 320-point k-mesh for the field's response in a reduced basis): 4.4 min on 16 vCPUs (AMD EPYC).", "phono3py and FourPhonon, phonon Boltzmann transport with three-phonon scattering and randomly sampled four-phonon processes, after a fit of force constants to given forces (13 atoms, 630 three-phonon q-points): 9.2 min on 16 vCPUs (AMD EPYC).", "Together these used 11 vCPU-hours."]}}